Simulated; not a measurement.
{"series": "The resistivity of foreign atoms on the Al site 4i (number 3) of Al8Mo3", "what_changes": "the foreign element", "about": "These values are gathered from the members' own records, and the series may have further members that aren't given here. A pair of members is compared in the methods that have both. The methods disagree on it if two put it in opposite orders, each by more than any stated margin, and it's otherwise too close to tell if one is within that margin. Signs are counted likewise. A percentage is null where the mean size is within the margin. Agreement between methods doesn't show that they're right.", "quantities": [{"quantity": "the added resistivity in the dilute limit, in µΩ·cm per at.%, as a mean over directions", "methods_and_checks": ["The cold residual resistivity of a lone relaxed defect, by plane-wave PAW DFT, with no spin–orbit coupling. This method passed its lab check on elemental metals. The main method differed from the measured residual resistivities of 67 solutes and vacancies, in 12 elemental metals, by 30% on average, where our limit for passing is 35%. The 6 vacancies were off by a factor of 1.6 on average (5 too high), and the 12 solutes in cobalt by a factor of 1.6 on average (11 too low). The worst was a magnetic solute, too low by a factor of 4.9 in r²SCAN, but within a quarter in three other functionals. The main method differed from 6 less certain values, among them Ru's only two, by a factor of 2.3 on average. We found no measurement for Rh, Ir or a compound."], "members": [{"member": "C bound to a vacancy on the Al site 4i (number 3)", "r²SCAN": 1770.0, "PBEsol": 4670.0, "RPBE": 4450.0}, {"member": "N bound to a vacancy on the Al site 4i (number 3)", "note": "Defects add very much in this crystal, as they do in semimetals. The value is only the slope at vanishing concentration, with the pure, cold crystal's Fermi level. A whole at.% would shift and blur the bands, and may add far less, as it may at room temperature. The small cell's value is 26% higher, so the large one's may not have converged.", "r²SCAN": 4570.0, "PBEsol": 4310.0, "RPBE": 4370.0, "LAK": 4760.0}, {"member": "O bound to a vacancy on the Al site 4i (number 3)", "note": "Defects add very much in this crystal, as they do in semimetals. The value is only the slope at vanishing concentration, with the pure, cold crystal's Fermi level. A whole at.% would shift and blur the bands, and may add far less, as it may at room temperature. The small cell's value is 39% lower, so the large one's may not have converged. In r²SCAN, PBEsol and RPBE the program warns that the defect's disturbance fills the supercell.", "r²SCAN": 2270.0, "PBEsol": 1840.0, "RPBE": 2070.0, "LAK": 3640.0}, {"member": "Cl", "note": "Defects add very much in this crystal, as they do in semimetals. The value is only the slope at vanishing concentration, with the pure, cold crystal's Fermi level. A whole at.% would shift and blur the bands, and may add far less, as it may at room temperature. The small cell's value is 37% lower, so the large one's may not have converged. In r²SCAN, PBEsol, RPBE and LAK the program warns that the defect's disturbance fills the supercell.", "r²SCAN": 13900.0, "PBEsol": 13000.0, "RPBE": 14300.0, "LAK": 15800.0}], "agreement": {"margin": 0.1, "PBEsol against r²SCAN": {"on_each_member's_sign": {"agree": 4, "disagree": 0}, "on_each_pair's_order": {"agree": 4, "disagree": 2}, "mean_difference": 328.0, "mean_absolute_difference_as_percent_of_the_mean_size": 19.9, "mean_absolute_difference_in_changes_between_members_as_percent_of_their_mean_size": 29.9}, "RPBE against r²SCAN": {"on_each_member's_sign": {"agree": 4, "disagree": 0}, "on_each_pair's_order": {"agree": 4, "disagree": 2}, "mean_difference": 670.0, "mean_absolute_difference_as_percent_of_the_mean_size": 15.5, "mean_absolute_difference_in_changes_between_members_as_percent_of_their_mean_size": 23.9}, "LAK against r²SCAN": {"on_each_member's_sign": {"agree": 3, "disagree": 0}, "on_each_pair's_order": {"agree": 3, "disagree": 0}, "mean_difference": 1150.0, "mean_absolute_difference_as_percent_of_the_mean_size": 16.7, "mean_absolute_difference_in_changes_between_members_as_percent_of_their_mean_size": 14.7}}}]}